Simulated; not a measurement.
{"formula": "Mg3ZrAg2", "space_group": "P4/mmm", "property": "magnetic ground state among collinear orders", "method": {"name": "r²SCAN", "program": "dft", "known_error": "On metals with no moment on V to Ni or in an f shell in our tests, it told rightly whether a magnet has a net moment or is an antiferromagnet in 4 of 7, gave moments to 7 of 18 that have no magnetic order, and made weak magnets' moments several times too large. Its competing phases and elements may have used any of our builds. Put on one zero, their energies agreed within 0.13 meV per atom in nine of ten, but about one magnetic run in fifty ended in another state."}, "notes": ["The moments are spins alone, and a site's is that within a sphere whose radius is about 0.4 of its atom's shortest bond.", "r²SCAN can give a metal moments that are too large, or that the real one lacks, and can choose the wrong order."], "caution": "Some of these results are doubtful; see the notes after them.", "structure": {"cell": {"a": 3.195, "c": 11.488}, "sites": [["Mg", "1a", 0, 0, 0], ["Mg", "2g", 0, 0, 0.3037], ["Zr", "1d", 0.5, 0.5, 0.5], ["Ag", "2h", 0.5, 0.5, 0.1529]], "relaxed_in": "r²SCAN", "starting_structure": "a calculated one from the Alexandria database"}, "values": {"magnetic_order": "antiferromagnetic", "kind_of_order_is_decided_in_this_method": false, "net_moment_μB_per_formula_unit": 0.0, "site_moments_μB": {"Zr": [0.53, -0.53]}, "list_of_orders": [{"order": "the ground state's order (spins opposed in 1/4 of the Zr–Zr pairs at 3.20 Å, half at 4.53 Å and none at 11.45 Å)", "energy_meV_per_magnetic_atom": 0.0}, {"order": "parallel spins", "energy_meV_per_magnetic_atom": 0}, {"order": "spins opposed in none of the Zr–Zr pairs at 3.20 Å, none at 4.53 Å and all at 11.45 Å", "energy_meV_per_magnetic_atom": 0.3}, {"order": "spins opposed in half of the Zr–Zr pairs at 3.20 Å, half at 4.53 Å and none at 11.45 Å (0.4 μB on Zr)", "energy_meV_per_magnetic_atom": 8.9}]}, "ground_state": {"method": "r²SCAN", "program": "dft", "energy_above_hull_meV_per_atom": 35}, "notes_on_the_results": {"notes": ["By their coarse meshes of k-points, the list's energies can be several meV off.", "The magnetic order is undecided, since the lowest states are too close to rank with confidence. One of them has a net moment of 0.9 μB per formula unit, and the values are for another. Spins are opposed in 1/4 of the Zr–Zr pairs at 3.20 Å and in half at 4.52 Å. The spins form (100) layers 3.2 Å apart, two up and two down.", "This is the lowest state found from nine collinear starts. The list's distances and energies, per Zr, are from rougher runs with fewer k-points, on the structure relaxed from parallel spins. With the two compared states relaxed and with the full k-points, this state lies 1.2 meV per Zr below parallel spins. The list leaves out further states, from +19.3 up.", "In its magnetic order, a distortion strains the crystal by up to 0.5% and shifts atoms by up to 0.03 Å, which is averaged out in the structure that is given."]}}